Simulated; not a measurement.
{"what": "The passage of one Cr atom through monolayer 1H-WS₂ with no defect.", "series": ["Metals through monolayer 1H-WS₂ with no defect (the metal changes)", "Cr through openings in monolayer 1H-WS₂ (the opening changes)", "Cr through sheets with no defect (the sheet changes)"], "method": "Plane-wave PAW DFT in our DFT code, with a smooth cutoff about 480 eV, Gaussian smearing of 0.01 eV, a dipole correction and a search for lower electronic states at each minimum and top. Structures, and every value that names no other method, are from r²SCAN+rVV10 on Γ alone, at its own lattice constant. The values of HSE06+rVV10, rev-vdW-DF2, RPBE are single points at those structures, and not their own minima or saddles. HSE06's rVV10 has our DFT code's own fitted damping. RPBE has no dispersion. Each value under energies includes the change that r²SCAN+rVV10 gave on a Γ-centred 3×3 k-mesh. The periodic cell is neutral, with one guest, and the sheet free-standing, with no substrate, metal film or field. Energies are static, with no zero-point or thermal terms, and with collinear spin and no spin–orbit coupling.", "search": "The learned potential PET-MAD-S 1.6 proposed the structures: it dropped the atom on up to ten spots of each face (or of one, where they're alike) and put it at 16 random places in the sheet, all within 2.4 Å of the cell's middle, and relaxed 13 ways through, of which 3 had their minima relaxed in DFT. The minima and tops given here were then relaxed in r²SCAN+rVV10, with every atom free and the cell fixed, the tops by a climbing elastic band. The atom was also dropped on any of the usual sites that those lacked in r²SCAN+rVV10 itself. The path is the lowest over all those hops, which may be joined through copies by symmetry. Hops that looked far lower than the highest weren't climbed. No path was tried on which the atom stays behind in place of one of the sheet's, so a lower route may exist. The landings and the path were chosen on the coarser k-mesh. In choosing the deepest minimum, one more within 0.15 eV of the lowest was also compared on the finer one.", "lab_check": "The barriers are unchecked, as we found no measured one for a metal's passage through a known opening. Against related measurements, mostly on supported sheets or bulk crystals, r²SCAN+rVV10 missed two of our marks. Taking a top under the free atom's energy plus 0.3 eV as passable, it gave 4 of 5 reported outcomes (3 of them inferred with DFT's help), but not the only one that was blocked, Au at bilayer silica. For K on graphene it gave a binding 46% (0.46 eV) stronger, and a height just over 7% lower, than those on graphite, against marks of 25% and 7%. It met our marks on 6 bond lengths in graphene's holes (1.2% off on average; 4 are EXAFS fits of N-doped carbon powders) and on adatoms' sites and magnetism (5 of 6 right, but not Co's site).", "known_errors": "The search can miss a lower path or minimum. A second one, with other random starts and twice the effort, moved 5 of 58 random cases' barriers by over 0.1 eV: one down by 0.4 eV (53%), and four up by 8 to 14%. Another learned potential led DFT to a barrier over 0.1 eV lower in 2 of 27 (by 4 to 5%), and to such a deeper minimum in 1 of 28 (by 7% of its binding). Cells about twice as large moved 10 barriers by 0.05 eV on average (1.5% of their mean, but 45% of the smallest), and their binding energies by up to 7%, though the cases that depend most on the k-mesh weren't among them. In 4 cases VASP, on the same structures, differed by up to 0.02 eV in the barrier (at most 8%) and up to 0.13 eV in the binding energy (29% of that one).", "definitions": "A minimum counts if the guest has pulled none of the sheet's atoms from its place, or else only where no other was found. A landing is the lowest such one that an atom dropped from that side relaxed into, which can lie within the sheet, or at which the proposed paths stopped at over 2.1 Å from the middle on that side, if the way from there has the same top. A barrier is the path's top over that landing, so it leaves out the energy to get away again afterwards. The binding energy is the free atom's and the empty sheet's, less that of the deepest minimum that counts, which needn't lie on the path. A height is over the sheet's middle plane, as that lies about the atom. The solid metal is antiferromagnetic bcc Cr.", "empty_sheet": {"cell": "W27S54", "unstrained_lattice_constant_A": 3.17, "faces_are_alike": true, "widest_straight_channel_radius_to_the_nuclei_A": 1.83, "cell_moment_muB": {"r²SCAN+rVV10": 0.0, "HSE06+rVV10": 0.0, "rev-vdW-DF2": 0.0, "RPBE": 0.0}, "highest_filled_and_lowest_empty_level_from_the_upper_vacuum_eV": {"r²SCAN+rVV10": [-5.95, -3.98], "HSE06+rVV10": [-6.19, -3.83]}}, "free_atom_moment_muB": {"r²SCAN+rVV10": 6.0, "HSE06+rVV10": 6.0, "rev-vdW-DF2": 6.0, "RPBE": 6.0}, "outcome": "In r²SCAN+rVV10 the cell's moment is 6 μB at the upper landing and 0 at the top, so the barrier assumes that the spin changes freely on the way.", "energies": {"barrier_from_above_eV": {"r²SCAN+rVV10": 3.64, "HSE06+rVV10": 4.26, "rev-vdW-DF2": 2.76, "RPBE": 3.31}, "binding_energy_eV": {"r²SCAN+rVV10": 1.04, "HSE06+rVV10": 0.83, "rev-vdW-DF2": 1.08, "RPBE": 0.54}, "top_over_the_free_atom_eV": {"r²SCAN+rVV10": 2.6, "HSE06+rVV10": 3.43, "rev-vdW-DF2": 1.69, "RPBE": 2.77}, "deepest_minimum_over_the_solid_metal_eV": {"r²SCAN+rVV10": 2.71}, "top_over_the_solid_metal_eV": {"r²SCAN+rVV10": 6.35}}, "agreement": {"barrier_from_above": "The 4 functionals span 1.50 eV (41% of r²SCAN+rVV10's value), and agree on the sign.", "binding_energy": "The 4 functionals span 0.54 eV (52% of r²SCAN+rVV10's value), and agree on the sign.", "top_over_the_free_atom": "The 4 functionals span 1.74 eV (67% of r²SCAN+rVV10's value), and agree on the sign."}, "rates": {"about": "log₁₀ of the passages a second of an atom at the upper landing, by Arrhenius's law with an assumed, and not calculated, attempt frequency of 10¹³ per second. It leaves out getting away on the far side, and the atom's leaving by easier ways.", "at_100_C": {"r²SCAN+rVV10": -36.2, "HSE06+rVV10": -44.5, "rev-vdW-DF2": -24.3, "RPBE": -31.7, "spread_in_decades": 20.3}, "at_400_C": {"r²SCAN+rVV10": -14.3, "HSE06+rVV10": -18.9, "rev-vdW-DF2": -7.7, "RPBE": -11.8, "spread_in_decades": 11.2}}, "landing_from_above": {"height_A": 3.21, "nearest_neighbours_A": {"S": [2.48, 2.48, 2.48], "W": [3.21]}, "guest_hirshfeld_moment_muB": 4.84, "guest_bader_charge_e": 0.6, "largest_move_of_a_sheet_atom_A": 0.05, "cell_moment_muB": {"r²SCAN+rVV10": 6.0, "HSE06+rVV10": 6.0, "rev-vdW-DF2": 6.0, "RPBE": 6.0}, "highest_filled_and_lowest_empty_level_from_the_upper_vacuum_eV": {"r²SCAN+rVV10": [-4.24, -3.93], "HSE06+rVV10": [-4.11, -3.73]}}, "top_of_the_path": {"height_A": 0.61, "nearest_neighbours_A": {"S": [2.18, 2.26, 2.36, 2.37], "W": [2.2, 2.3, 2.5]}, "guest_hirshfeld_moment_muB": 0.36, "guest_bader_charge_e": 0.84, "sheet_bonds_opened": ["S–W from 2.41 to 3.55 Å"], "largest_move_of_a_sheet_atom_A": 0.69, "cell_moment_muB": {"r²SCAN+rVV10": 0.0, "HSE06+rVV10": 2.0, "rev-vdW-DF2": 0.0, "RPBE": 0.0}, "highest_filled_and_lowest_empty_level_from_the_upper_vacuum_eV": {"r²SCAN+rVV10": [-5.6, -4.82], "HSE06+rVV10": [-5.92, -4.91]}, "energy_of_bending_the_sheet_alone_eV": 5.26}, "path": {"about": "From above to below, in r²SCAN+rVV10, without the finer mesh. Energies count from the landing from above, and the images' include the smearing's entropy.", "steps": [{"minimum_eV": 0.0, "height_A": 3.21, "nearest_neighbours_A": {"S": [2.48, 2.48, 2.48], "W": [3.21]}}, {"hop": "a copy of another by symmetry", "top_eV": 1.56, "images_height_A": [3.21, 3.5, 3.28, 2.52, 2.08, 2.02, 2.16], "images_eV": [0.0, 0.18, 0.15, 1.05, 1.56, 1.4, 1.24], "images_cell_moment_muB": [6.0, 6.0, 6.0, 4.0, 2.0, 2.0, 2.0]}, {"minimum_eV": 1.24, "height_A": 2.16, "nearest_neighbours_A": {"S": [2.04, 2.49, 2.5], "W": [2.72, 2.72]}}, {"hop": "climbed", "top_eV": 3.58, "images_height_A": [2.16, 1.85, 1.73, 1.11, 0.61, 0.18, 0.02], "images_eV": [1.24, 1.43, 1.9, 3.01, 3.58, 3.41, 3.27], "images_cell_moment_muB": [2.0, 2.0, 2.0, 2.0, 0.0, 0.0, 2.0]}, {"minimum_eV": 3.27, "height_A": 0.02, "nearest_neighbours_A": {"W": [2.27, 2.28, 2.28], "S": [2.34, 2.34, 2.36, 2.37, 2.37, 2.37]}}, {"hop": "climbed", "top_eV": 3.58, "images_height_A": [0.02, -0.17, -0.61, -1.29, -1.82, -1.85, -2.16], "images_eV": [3.27, 3.42, 3.58, 2.72, 1.98, 1.44, 1.24], "images_cell_moment_muB": [2.0, 0.0, 0.0, 2.0, 2.0, 2.0, 2.0]}, {"minimum_eV": 1.24, "height_A": -2.16, "nearest_neighbours_A": {"S": [2.04, 2.49, 2.5], "W": [2.72, 2.72]}}, {"hop": "climbed", "top_eV": 1.56, "images_height_A": [-2.16, -2.02, -2.08, -2.52, -3.28, -3.5, -3.21], "images_eV": [1.24, 1.4, 1.56, 1.05, 0.15, 0.18, 0.0], "images_cell_moment_muB": [2.0, 2.0, 2.0, 4.0, 6.0, 6.0, 6.0]}, {"minimum_eV": 0.0, "height_A": -3.21, "nearest_neighbours_A": {"S": [2.48, 2.48, 2.48], "W": [3.21]}}], "higher_paths_tops_eV": [3.72, 4.7]}, "structures": {"about": "Cartesian positions in Å, from r²SCAN+rVV10, of the guest and of 24 of the sheet's atoms about its way.", "cell": [[14.265, 8.236, 0.0], [-14.265, 8.236, 0.0], [0.0, 0.0, 17.0]], "empty": ["W 4.76 -0.92 0.00", "W 3.17 1.83 0.00", "S 4.76 0.92 1.56", "S 4.76 0.92 -1.56", "W 0.00 1.83 0.00", "S 1.59 0.92 1.56", "S 1.59 0.92 -1.56", "W -3.17 -3.66 0.00", "S -1.58 -4.58 1.56", "S -1.59 -4.58 -1.56", "W 0.00 -3.66 0.00", "S 1.58 -4.58 1.56", "S 1.58 -4.58 -1.56", "W -1.58 -0.92 0.00", "S 0.00 -1.83 1.56", "S 0.00 -1.83 -1.56", "W 3.17 -3.66 0.00", "W 1.59 -0.92 0.00", "S 3.17 -1.83 1.56", "S 3.17 -1.83 -1.56", "S -3.17 -1.83 1.56", "S -3.17 -1.83 -1.56", "S -1.58 0.92 1.56", "S -1.58 0.92 -1.56"], "landing_from_above": ["Cr 1.59 -0.92 3.24", "W 4.76 -0.91 0.01", "W 3.17 1.83 0.01", "S 4.77 0.92 1.57", "S 4.75 0.91 -1.56", "W 0.00 1.83 0.01", "S 1.58 0.95 1.61", "S 1.59 0.90 -1.54", "W -3.17 -3.66 0.00", "S -1.59 -4.58 1.56", "S -1.58 -4.57 -1.56", "W 0.00 -3.66 0.01", "S 1.59 -4.59 1.57", "S 1.58 -4.58 -1.56", "W -1.59 -0.91 0.01", "S -0.03 -1.85 1.61", "S 0.01 -1.82 -1.54", "W 3.17 -3.66 0.01", "W 1.59 -0.92 0.03", "S 3.20 -1.85 1.61", "S 3.16 -1.82 -1.54", "S -3.18 -1.83 1.56", "S -3.16 -1.82 -1.56", "S -1.60 0.92 1.57", "S -1.58 0.91 -1.56"], "top_of_the_path": ["Cr 1.31 -2.46 0.75", "W 4.84 -0.87 -0.08", "W 3.23 1.97 -0.13", "S 4.78 0.99 1.46", "S 4.81 0.96 -1.67", "W 0.06 1.86 -0.03", "S 1.70 1.07 1.51", "S 1.59 1.15 -1.79", "W -3.26 -3.73 0.06", "S -1.87 -4.82 1.74", "S -1.73 -4.66 -1.56", "W -0.37 -3.94 0.21", "S 1.55 -4.61 1.71", "S 1.53 -4.49 -1.33", "W -1.64 -0.95 0.21", "S -0.43 -2.12 2.02", "S 0.06 -1.90 -1.17", "W 3.37 -3.70 0.06", "W 1.87 -0.54 -0.17", "S 3.28 -1.73 1.59", "S 3.31 -1.86 -1.61", "S -3.31 -1.88 1.65", "S -3.13 -1.85 -1.46", "S -1.52 0.95 1.62", "S -1.55 0.81 -1.48"]}, "run_times": ["relaxation with r²SCAN+rVV10 in our DFT code (3 atoms): 5 s on 8 vCPUs (AMD EPYC).", "starting structures, relaxed by the learned potential PET-MAD-S 1.6 (81 atoms): 47 s on 4 vCPUs (AMD EPYC).", "r²SCAN+rVV10 relaxations in our DFT code, with searches for lower electronic states, 20 runs (81 to 82 atoms): 54 to 1,116 s each on 16 vCPUs (AMD EPYC, Intel Xeon).", "a search for resting places and paths, by the learned potential PET-MAD-S 1.6 (82 atoms): 2,709 s on 8 vCPUs (AMD EPYC).", "r²SCAN+rVV10 climbing elastic band in our DFT code, with a search for lower electronic states at its top, 10 runs (82 atoms): 695 to 4,399 s each on 16 vCPUs (AMD EPYC, Intel Xeon).", "single points in our DFT code, with searches for lower electronic states, by r²SCAN+rVV10, rev-vdW-DF2, RPBE, 5 runs (1 to 82 atoms): 35 to 732 s each on 16 vCPUs (AMD EPYC, Intel Xeon 6975P-C).", "HSE06+rVV10 single point in our DFT code, started from r²SCAN+rVV10's, with searches for lower electronic states, 4 runs (1 to 82 atoms): 17 to 54 s each on one H200.", "single points in our DFT code, with searches for lower electronic states, by r²SCAN+rVV10 (81 atoms): 204 s on 16 vCPUs (AMD EPYC).", "r²SCAN+rVV10 relaxation of the solid metal in our DFT code (2 atoms): 10 s on 8 vCPUs (AMD EPYC)."]}